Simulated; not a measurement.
{"formula": "La3Se4", "space_group": "I-43d", "property": "electric field gradients and quadrupole couplings", "method": {"name": "r²SCAN+rVV10", "program": "dft", "known_error": "In our tests on 74 crystals, 83 quadrupole couplings of various elements lay typically 10% from the measured ones, and within 25% four times in five, though small ones can be far off."}, "notes": ["The gradients are for atoms at rest. Vzz is the tensor's principal value of largest size. A coupling is the size of eQVzz/h, for the isotope's tabulated quadrupole moment Q (Stone, IAEA, INDC(NDS)-0833, 2021)."], "caution": "Some of these results are doubtful; see the notes after them.", "structure": {"cell": {"a": 9.057}, "sites": [["La", "12a", 0.375, 0, 0.25], ["Se", "16c", 0.0752, 0.0752, 0.0752]], "relaxed_in": "r²SCAN+rVV10", "starting_structure": "a measured one from the Crystallography Open Database"}, "values": {"sites": {"La": {"Vzz_1e21_V_per_m2": 4.45, "asymmetry": 0.0, "Vzz_axis": "along ⟨100⟩", "isotope": "139La", "quadrupole_coupling_size_MHz": 22.2, "highest_NQR_line_MHz": 4.75}, "Se": {"Vzz_1e21_V_per_m2": 2.83, "asymmetry": 0.0}}}, "ground_state": {"method": "r²SCAN+rVV10", "program": "dft", "energy_above_hull_meV_per_atom": 6, "magnetic_order": "none"}, "notes_on_the_results": {"notes": ["Among the atoms of La, Vzz lies along 3 different directions.", "At Se, a coarser mesh of k-points may change the gradient by up to a quarter, or by 0.04 × 10²¹ V/m² where it is small."]}, "run_times": {"this_property": ["r²SCAN+rVV10 single point with electric field gradients (14 atoms, 8×8×8 k-mesh): 13 s on 16 vCPUs (AMD EPYC).", "r²SCAN+rVV10 single point with electric field gradients (14 atoms, 7×7×7 k-mesh): 33 s on 4 vCPUs (AMD EPYC).", "Together these used 5.7 vCPU-minutes."]}}